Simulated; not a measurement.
{"formula": "Ba7In4", "space_group": "P-6m2", "property": "magnetic ground state among collinear orders", "method": {"name": "r²SCAN", "program": "dft", "known_error": "On metals with no moment on V to Ni or in an f shell in our tests, it told rightly whether a magnet has a net moment or is an antiferromagnet in 4 of 7, gave moments to 7 of 18 that have no magnetic order, and made weak magnets' moments several times too large. Its competing phases and elements may have used any of our builds. Put on one zero, their energies agreed within 0.13 meV per atom in nine of ten, but about one magnetic run in fifty ended in another state."}, "notes": ["The moments are spins alone, and a site's is that within a sphere whose radius is about 0.4 of its atom's shortest bond.", "A label such as Ba1 counts that element's sites, in the structure's order.", "The polarisation is averaged over about 0.1 eV."], "caution": "Some of these results are doubtful; see the notes after them.", "values": {"magnetic_order": "ferromagnetic", "kind_of_order_is_decided_in_this_method": false, "net_moment_μB_per_formula_unit": 0.32, "magnetisation_T": 0.008, "site_moments_μB": {"Ba1": 0.11}, "spin_polarisation_at_fermi_level_percent": 23, "list_of_orders": [{"order": "parallel spins", "energy_meV_per_magnetic_atom": 0}, {"order": "no moments", "energy_meV_per_magnetic_atom": 22}]}, "structure": {"cell": {"a": 9.734, "c": 6.096}, "sites": [["Ba", "1a", 0, 0, 0], ["Ba", "3j", 0.5318, 0.4682, 0], ["Ba", "3k", 0.1844, 0.8156, 0.5], ["In", "1c", "1/3", "2/3", 0], ["In", "3k", 0.7729, 0.2271, 0.5]], "relaxed_in": "r²SCAN", "starting_structure": "a calculated one from the Alexandria database"}, "ground_state": {"method": "r²SCAN", "program": "dft", "energy_above_hull_meV_per_atom": 46}, "notes_on_the_results": {"notes": ["By their coarse meshes of k-points, the list's energies can be several meV off.", "The magnetic order is undecided, since no order with opposed spins was tried. The values are for parallel spins. DFT often gives a metal weak moments that the real one lacks, so this one's may not be real.", "This is the lowest state found from two collinear starts. The list's distances and energies, per magnetic atom, are from rougher runs with fewer k-points, on the structure relaxed from parallel spins. With the two compared states relaxed and with the full k-points, the best other state lies 23 meV per magnetic atom higher. The atoms that count as magnetic here are 1/7 of the Ba."]}}